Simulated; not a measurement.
{"formula": "(NH4)4HgBr6", "space_group": "P4/mnc", "property": "relaxed structure and formation energy", "method": {"name": "r²SCAN+rVV10", "program": "dft", "known_error": "On molecular and organic crystals with hydrogen in our tests, none with a Hubbard U, it put 14 formation energies 0.1 eV per atom below their measured enthalpies, and made volumes 5% too small, on average. Its competing phases and elements may have used any of our builds. Put on one zero, their energies agreed within 0.13 meV per atom in nine of ten, but about one magnetic run in fifty ended in another state."}, "notes": ["A learned potential took the relaxation's first steps, and DFT finished it. No distortion of lower symmetry was looked for, except any that an order of spins or orbitals brings, so the crystal may be unstable against one.", "The values with spin–orbit coupling rest on a further run, with no atom moved. All the others leave it out.", "The hull is built from a list of measured and predicted phases of these elements, in the same method. Most of those were relaxed by a learned potential and then loosely by DFT, which in a few left the potential's cell as it was.", "The formation energy leaves out zero-point energy, which matters with so much hydrogen, and in our tests those of compounds rich in N–H bonds lay 0.06 to 0.19 eV per atom below their measured enthalpies.", "The cohesive energy is relative to free atoms, and not to free molecules.", "A label such as H1 counts that element's sites, in the structure's order.", "In a crystal of molecules, the gap in r²SCAN+rVV10 was typically 35 to 45% narrower than by G₀W₀ in our tests."], "structure": {"cell": {"a": 9.006, "c": 8.802}, "sites": [["N", "8g", 0.1443, 0.6443, 0.25], ["H", "16i", 0.0549, 0.6427, 0.1762], ["H", "16i", 0.142, 0.741, 0.3111], ["Hg", "2a", 0, 0, 0], ["Br", "4e", 0, 0, 0.2883], ["Br", "8h", 0.1351, 0.3246, 0]], "relaxed_in": "r²SCAN+rVV10", "before_relaxation": {"source": "a calculated one from the Materials Project", "space_group": "P4/mnc", "cell": {"a": 9.439, "c": 9.098}, "sites": [["N", "8g", 0.146, 0.646, 0.25], ["H", "16i", 0.058, 0.6467, 0.1805], ["H", "16i", 0.1459, 0.7369, 0.312], ["Hg", "2a", 0, 0, 0], ["Br", "4e", 0, 0, 0.2801], ["Br", "8h", 0.1192, 0.3218, 0]]}}, "values": {"formation_energy_eV_per_atom": -0.59, "energy_above_hull_meV_per_atom": 3, "cohesive_energy_eV_per_atom": 3.04, "band_gap_eV": 2.5, "gap_is_direct": false, "least_direct_gap_eV": 2.63, "density_g_per_cm3": 3.5, "volume_Å3_per_atom": 13.22, "magnetic_order": "none", "formation_energy_with_spin_orbit_eV_per_atom": -0.589, "band_gap_with_spin_orbit_eV": 2.46, "least_direct_gap_with_spin_orbit_eV": 2.6, "dimensions_of_bonding": 0, "is_polar": false, "nearest_neighbours_Å": {"N–H": 1.02, "H–Br": 2.33, "Hg–Br": 2.54}, "neighbours": {"N": "4 H (2 at 1.02 and 2 at 1.03 Å)", "H1": "1 N at 1.03 Å, facing 1 Br at 2.33 Å (N–H···Br 171°)", "H2": "1 N at 1.02 Å, facing 1 Br at 2.67 Å (N–H···Br 136°)", "Hg": "6 Br (2 at 2.54 and 4 at 3.17 Å, the nearest two 180° apart)", "Br1": "1 Hg at 2.54 Å", "Br2": "2 H at 2.33 Å (bonded to other atoms) and 1 Hg at 3.17 Å"}, "lowest_mixture_of_other_formulas": [{"formula": "NH4Br", "space_group": "P-43m", "share_of_atoms": 0.889, "formation_energy_eV_per_atom": -0.6, "structure_is_from": "the Materials Project"}, {"formula": "HgBr2", "space_group": "Cmc2_1", "share_of_atoms": 0.111, "formation_energy_eV_per_atom": -0.542, "structure_is_from": "the Materials Project"}], "energy_above_that_mixture_meV_per_atom": 3}, "notes_on_the_results": {"notes": ["The strongest bonds, judged by their lengths, form separate HgBr₆ and NH₄ groups, and the shortest contact between those is H–Br at 2.33 Å. Between atoms other than H it is N–Br at 3.35 Å.", "The formation energy is relative to N₂ molecules, H₂ molecules, solid Hg and solid Br₂.", "No other structure of this formula was found to lie lower.", "The relaxed crystal is itself among the listed phases, one from the Materials Project, and the Materials Project or the COD lists a sample in its space group.", "No moments survive from a start with parallel spins.", "The band gap is indirect, from R to Γ. The least direct gap lies at Γ."]}, "run_times": {"relaxation_and_ground_state": ["The learned potential PET-MAD, first guess at the structure, which DFT may not use (54 atoms): 20 s on 4 vCPUs (AMD EPYC).", "r²SCAN+rVV10 single point, 2 runs (54 atoms, 3×3×3 k-mesh): 8 s and 11 s (spin-polarised) on 16 vCPUs (AMD EPYC).", "r²SCAN+rVV10 relaxation, 2 runs (54 atoms): 12 s (54 k-points, 2 steps) and 18 s (3×3×3 k-mesh, 9 steps) on 16 vCPUs (AMD EPYC).", "r²SCAN+rVV10 single point with band energies, 2 runs (54 atoms, 3×3×3 k-mesh): 16 s (bands at 31 k-points) and 24 s (bands at 53 k-points) on 16 vCPUs (AMD EPYC).", "r²SCAN+rVV10+SOC single point with band energies (54 atoms, 3×3×3 k-mesh, bands at 12 k-points): 19 s on 16 vCPUs (AMD EPYC).", "Together these used 30 vCPU-minutes."]}}